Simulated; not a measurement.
{"formula": "Pr3AlN", "space_group": "Pm-3m", "property": "electric field gradients and quadrupole couplings", "method": {"name": "r²SCAN+rVV10", "program": "our DFT code", "known_error": "In our tests on 74 crystals, 83 quadrupole couplings of various elements lay typically 10% from the measured ones, and within 25% four times in five, though small ones can be far off."}, "notes": ["The gradients are for atoms at rest. Vzz is the tensor's principal value of largest size.", "In our tests on five metals of lanthanides with 4f in the core, each relaxed in both codes, our DFT code's and VASP's gradients at atoms other than the lanthanide and Pt differed by up to a quarter, and small ones and their asymmetries by more.", "The remaining notes are on the crystal's structure and ground state.", "Pr is calculated as trivalent, with its 4f electrons held in the core, so their moment and levels are left out. Its PAW file is pslibrary's, regenerated with an added f projector that was set by agreement with VASP."], "structure": {"cell": {"a": 5.028}, "sites": [["Pr", "3c", 0, 0.5, 0.5], ["Al", "1a", 0, 0, 0], ["N", "1b", 0.5, 0.5, 0.5]], "relaxed_in": "r²SCAN+rVV10", "starting_structure": "a calculated one from the Materials Project"}, "values": {"sites": {"Pr": {"Vzz_1e21_V_per_m2": null}, "Al": {"Vzz_1e21_V_per_m2": 0.0}, "N": {"Vzz_1e21_V_per_m2": 0.0}}}, "ground_state": {"method": "r²SCAN+rVV10", "program": "our DFT code", "energy_above_hull_meV_per_atom": 0, "magnetic_order_without_4f_moments": "none"}, "notes_on_the_results": {"notes": ["In 10²¹ V/m², Vzz comes out as −29.7 (asymmetry 0.00) at Pr. That isn't given as a value, since the 4f electrons are frozen as a round shell, which leaves out their own gradient."]}, "run_times": {"this_property": ["Our DFT code, r²SCAN+rVV10 single point with electric field gradients, 2 runs (5 atoms): 7 s (1,458 k-points) and 14 s (3,456 k-points) on 4 vCPUs (AMD EPYC)."]}}